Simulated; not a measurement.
{"material": "amorphous Zr₀.₈Ti₀.₂O₁.₂₂N₀.₅₂ on GaN", "family": "amorphous insulators on GaN and silicon carbide", "design": {"channel": "GaN", "host": "Zr", "guest": "Ti", "share": 0.2, "nitrogen": 0.3}, "what": "band alignment of amorphous Zr₀.₈Ti₀.₂O₁.₂₂N₀.₅₂ on GaN(0001)", "method": "The line-up is the mean of 10 stacks in r²SCAN, and the insulator's edges are the median of 6 vibrating cells in dielectric-dependent PBE0. All were quenched with the learned potential PET-MAD. The channel's edges are HSE06's, with spin–orbit coupling. The code is our DFT code, but for the channel's lattice and spin–orbit shift and the permittivity, which are VASP's. The interfaces are abrupt, with no interlayer. A stack has a gap if r²SCAN gives it over 0.3 eV at its one k-point. The others are averaged in, and the barriers are unsound if they are the majority. The optical permittivity is from r²SCAN in VASP.", "check_against_measurements": {"summary": "Barriers for holes were compared with 18 photoemission values from three groups, mostly of simple oxides on GaN. A change of insulator within one group's values was 0.63 eV off, against 1.03 eV for predicting no change, but among the metal oxides alone it was hardly better than predicting no change. Barriers for electrons failed the same check (1.6 eV off, no better than no change), and oxynitrides, the interface's own dipole and the other properties are unchecked.", "properties": {"barrier for holes": {"bar": "missed, with an error in a change of 0.63 eV, where 0.5 was allowed and predicting no change gives 1.03", "least_change_taken_as_resolved": "0.65 eV"}}, "failed": {"barrier for electrons": "an error in a change of 1.63 eV, against a bar of 0.50 and 1.60 for predicting no change"}}, "known_limit": "Against 12 measured cases on GaN and SiC, ten of this method's conduction edges were within about 0.8 eV, as often high as low. MgO's was about 3 eV too low, and that of an oxide of Al and Ti 1.5 eV too high. So a change in the barrier for electrons between insulators was no better than predicting none.", "caveats": ["By our own rule, a cell is partly crystallised if its cations' strongest Bragg peak is over half a perfect crystal's. Glassy ones have 0.15 to 0.4 of it, and some lie between.", "The hybrid's gaps of these glasses can miss those of real films by about 2 eV either way. Silica's is 9.9 eV against a measured 8.9 (Afanas'ev and Stesmans, 2000), and MgO's barriers on GaN are 2.3 eV for holes and 0.1 for electrons, against a measured 1.2 and 2.8 (Supardan and colleagues, 2019)."], "against_photoemission": "This very pair wasn't compared. In the check's ZrO₂ on GaN, the insulator's conduction edge over the channel's valence edge is 0.32 eV below one group's measured value, and the barrier for holes is 0.75 eV above one group's measured value. Nitrogen moves the valence edge, and this design may miss by another amount.", "percent_of_stacks_with_a_gap": 100.0, "channel_gap_ev": 3.154, "values": {"electron_barrier_ev": 0.373, "hole_barrier_ev": 0.253, "insulator_gap_ev": 3.78, "density_g_cm3": 5.111, "optical_permittivity": 5.788}, "standard_errors_of_sampling": {"electron_barrier_ev": 0.091, "hole_barrier_ev": 0.099, "insulator_gap_ev": 0.08, "density_g_cm3": 0.075, "optical_permittivity": 0.101}, "partly_crystallised_but_counted_with_the_rest": {"stacks": "1 of 10", "cells_of_the_glass": "3 of 6"}, "definitions": "The barrier for holes is the channel's valence edge less the insulator's, and that for electrons is the insulator's conduction edge less the channel's. By our own rule, the glass's valence edge passes over one filled level for every 20 anions, which in oxides usually puts it 0.2 to 0.7 eV under the highest, and with nitrogen can put it further. Its conduction edge passes over up to as many empty levels that are spread over fewer than ten atoms.", "run_times": ["r²SCAN and HSE06 on the channel's crystal in our DFT code (4 atoms): 11 s on 16 vCPUs (Intel Xeon).", "melt, quench and vibrations of the glass with PET-MAD, 6 runs (104 atoms): 1,680 to 4,623 s each on 4 vCPUs (AMD EPYC).", "r²SCAN relaxation of the glass in our DFT code, 6 runs (104 atoms): 252 to 1,016 s each on 16 vCPUs (Intel Xeon).", "levels of the glass in our DFT code, once with HSE06 and twice with dielectric-dependent PBE0, 6 runs (104 atoms): 358 to 567 s each on 16 vCPUs (Intel Xeon).", "melt and quench of the insulator on the channel with PET-MAD, 10 runs (285 atoms): 1,431 to 3,702 s each on 16 vCPUs (AMD EPYC).", "r²SCAN relaxation of the stack in our DFT code, 10 runs (375 atoms): 422 to 1,217 s each on 16 vCPUs (Intel Xeon)."]}